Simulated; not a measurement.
{"formula": "Cu2PtO5", "space_group": "C2/c", "property": "altermagnetism and spin splitting", "method": {"name": "r²SCAN+U (U = 3 eV on Cu)", "program": "dft", "known_error": "Its classing of a given order agreed with a second analysis for all 137 antiferromagnets in our tests, so it is as sure as the calculated order and structure."}, "notes": ["These values belong to the calculated collinear order, which may well not be the real one, and another order would have others.", "In the calculated order, spins are parallel out to 2.68 Å, and opposed in all of the Cu–Cu pairs at 3.12 Å and in half at 3.48 Å. The real crystal's pattern can be another.", "The values leave out spin–orbit coupling.", "The remaining notes are on the crystal's structure and ground state.", "r²SCAN+U can choose the wrong magnetic order, or give one to a crystal that really has none."], "caution": "The crystal's structure or ground state is in some doubt; see the notes after the results.", "values": {"is_altermagnet": false, "largest_spin_moment_within_a_sphere_μB": 0.87, "best_other_order_less_best_altermagnet_meV_per_magnetic_atom": -51}, "structure": {"cell": {"a": 9.696, "b": 5.295, "c": 7.008, "beta": 111.4}, "sites": [["Cu", "8f", 0.1265, 0.479, 0.2142], ["Pt", "4a", 0, 0, 0], ["O", "4e", 0, 0.8194, 0.25], ["O", "8f", 0.0783, 0.3363, 0.4492], ["O", "8f", 0.1914, 0.1444, 0.146]], "relaxed_in": "r²SCAN+U (U = 3 eV on Cu)", "starting_structure": "a calculated one from the Alexandria database"}, "ground_state": {"method": "r²SCAN+U", "program": "dft", "energy_above_hull_meV_per_atom": 111, "magnetic_order": "antiferromagnetic"}, "notes_on_the_results": {"notes": ["It isn't an altermagnet, since a translation takes one spin's atoms to the other's, which makes the two spins' bands the same at every k-point. Of the orders that were searched, the best altermagnet lies 51 meV per Cu higher. That compares the best order of each sort on the structure and k-points of the search's rougher runs, and so leaves out what each gains by relaxing.", "The remaining notes are on the crystal's structure and ground state.", "In its magnetic order, a distortion strains the crystal by up to 2.1% and shifts atoms by up to 0.07 Å, which is averaged out in the structure that is given.", "The crystal comes out as a metal with its U, which suits insulators: a U favours moments, and an order of charges or orbitals that would open a gap can be missed."]}}